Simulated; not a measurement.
{"formula": "La(SH)2Br", "space_group": "P2_1/m", "property": "band gap under pressure", "method": {"name": "r²SCAN, from cells of slightly less and more volume with the shape and atoms relaxed, at 0 K", "program": "dft", "known_error": "In our tests of r²SCAN on nine mostly stiff crystals without moments, the gap's dE/d ln V was on average 1.0 eV from the measured one and its dE/dP 7 meV per GPa, though a soft crystal's error per GPa can be many times that."}, "notes": ["The remaining notes are on the crystal's structure and ground state.", "The gap in r²SCAN is typically 20 to 30% too narrow, by our tests."], "structure": {"cell": {"a": 7.821, "b": 4.517, "c": 7.996, "beta": 118.52}, "sites": [["La", "2e", 0.1668, 0.25, 0.3322], ["H", "2e", 0.2611, 0.25, 0.8428], ["H", "2e", 0.6192, 0.25, 0.259], ["S", "2e", 0.0959, 0.25, 0.6761], ["S", "2e", 0.5934, 0.25, 0.4131], ["Br", "2e", 0.7873, 0.25, 0.9225]], "relaxed_in": "r²SCAN", "starting_structure": "a calculated one, made by putting other elements into a structure from the Materials Project or the Crystallography Open Database and relaxing it with the learned potential PET-OMat"}, "values": {"gap_slope_with_pressure_meV_per_GPa": -38.6, "gap_slope_with_log_volume_eV": 1.11, "least_direct_gap_slope_with_log_volume_eV": 1.11, "hydrostatic_bulk_modulus_GPa": 28.7}, "ground_state": {"method": "r²SCAN", "program": "dft", "energy_above_hull_meV_per_atom": 0, "band_gap_eV": 2.98, "magnetic_order": "none"}, "notes_on_the_results": {"notes": ["With 2% less and more volume (steps of 0.02 in ln V), and the shape and atoms relaxed, the pressure changes by +0.60 and −0.55 GPa, which is a bulk modulus of 28.7 GPa. Each 1% of volume changes a by 0.57%, b by 0.00% and c by 0.45%, and the angles too.", "The r²SCAN gap changes by −23 meV when squeezed and by +21 meV when stretched, so dE/d ln V is 1.11 eV and dE/dP is −38.6 meV per GPa.", "The gap stays direct, so the least direct gap has nearly the same slope."]}, "run_times": {"this_property": ["r²SCAN relaxation in a fixed cell, 7 runs (12 atoms, 150 k-points): from 6 s (2 steps) to 22 s (5 steps) on 16 vCPUs, summing to 81 s.", "r²SCAN single point with band energies (12 atoms, 45 k-points, bands at 88 k-points): 6 s on 16 vCPUs (Intel Xeon).", "r²SCAN single point with band energies, 2 runs (12 atoms, 45 k-points, bands at 46 k-points): 21 s each on 4 vCPUs (Intel Xeon).", "Together these used 26 vCPU-minutes."]}}